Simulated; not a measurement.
{"formula": "SrSnOTe", "space_group": "Pnma", "property": "spin–orbit splittings at the band edges", "method": {"name": "r²SCAN with spin–orbit coupling", "program": "dft", "known_error": "In our tests on 11 semiconductors with no atom heavier than tellurium, r²SCAN's split-off energies were typically 5% under the measured ones (in Carrier and Wei, arXiv:cond-mat/0403409), while its gaps are usually too narrow, and its spin splittings have had only one test against measurement (Sakano et al., arXiv:1205.3005)."}, "notes": ["The bands, and so the gap, were made self-consistent with spin–orbit coupling, with no atom moved.", "The crystal has an inversion, which with time reversal keeps every level twofold, so no band's spins are split.", "Coordinates of k are in the reciprocal axes of the conventional cell.", "The remaining notes are on the crystal's structure and ground state.", "The gap in r²SCAN+rVV10 is typically 20 to 30% too narrow, by our tests."], "caution": "The crystal's structure or ground state is in some doubt; see the notes after the results.", "values": {"r²SCAN_gap_without_the_coupling_eV": 1.31, "r²SCAN_gap_with_the_coupling_eV": 1.25, "valence_top_at": "Γ", "conduction_bottom_at": "near k = (0, 0.47, 0)", "valence_spin_splitting_meV": 0, "valence_spin_splitting_coefficient_α_eV_Å": 0, "conduction_spin_splitting_meV": 0, "conduction_spin_splitting_coefficient_α_eV_Å": 0}, "structure": {"cell": {"a": 8.511, "b": 4.299, "c": 11.291}, "sites": [["Sr", "4c", 0.1631, 0.25, 0.0574], ["Sn", "4c", 0.0646, 0.25, 0.7301], ["O", "4c", 0.4727, 0.25, 0.6046], ["Te", "4c", 0.1603, 0.25, 0.3573]], "relaxed_in": "r²SCAN+rVV10", "starting_structure": "a calculated one from the Open Quantum Materials Database"}, "ground_state": {"method": "r²SCAN+rVV10", "program": "dft", "energy_above_hull_meV_per_atom": 57, "magnetic_order": "none"}, "notes_on_the_results": {"notes": ["Without the coupling, neither edge is a threefold level that lies clear of the other bands, so no split-off energy is given.", "The remaining notes are on the crystal's structure and ground state.", "The crystal's relaxation moved far from the starting structure."]}, "run_times": {"this_property": ["r²SCAN single point, 2 runs (16 atoms): 15 s (30 k-points) and 27 s (108 k-points) on 4 vCPUs (AMD EPYC).", "r²SCAN single point with band energies (16 atoms, 30 k-points, bands at 54 k-points): 13 s on 16 vCPUs (AMD EPYC).", "r²SCAN single point with band energies, 2 runs (16 atoms, 30 k-points): 25 s (bands at 16 k-points) and 28 s (bands at 19 k-points) on 4 vCPUs (AMD EPYC).", "r²SCAN+SOC single point with band energies (16 atoms, 30 k-points, with a search for the band edges over many further k-points): 32 s on 16 vCPUs (AMD EPYC).", "Together these used 18 vCPU-minutes."]}}